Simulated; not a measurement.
{"formula": "NaNb2PS10", "space_group": "C2/c", "property": "band gap", "method": {"name": "HSE06, without phonons or spin–orbit coupling, but for the values that name the coupling", "program": "dft", "known_error": "In our tests on 150 semiconductors to which it gave 1 to 4 eV, HSE06 missed the measured gap by 0.3 eV on average, and was up to about 1 eV too narrow in ionic ones."}, "notes": ["HSE06's band edges were sought on its k-mesh, at points where the ground state's bands lie at or near their edges, and where its own levels pointed to a narrower gap. So a place that symmetry doesn't fix is usually taken from those bands, and is only rough.", "Coordinates of k are in the reciprocal axes of the conventional cell."], "structure": {"cell": {"a": 24.829, "b": 7.773, "c": 12.921, "beta": 91.41}, "sites": [["Na", "8f", 0.0576, 0.0038, 0.115], ["Nb", "8f", 0.1413, 0.4332, 0.2218], ["Nb", "8f", 0.1418, 0.44, 0.5132], ["P", "8f", 0.1037, 0.1039, 0.3697], ["S", "8f", 0.0512, 0.0904, 0.8717], ["S", "8f", 0.0678, 0.3858, 0.6473], ["S", "8f", 0.0685, 0.3778, 0.0784], ["S", "8f", 0.0702, 0.3488, 0.3648], ["S", "8f", 0.1489, 0.1017, 0.2393], ["S", "8f", 0.1508, 0.1093, 0.5018], ["S", "8f", 0.1579, 0.3474, 0.8666], ["S", "8f", 0.2112, 0.451, 0.3708], ["S", "8f", 0.2126, 0.3688, 0.097], ["S", "8f", 0.2132, 0.3834, 0.6445]], "relaxed_in": "r²SCAN+rVV10", "starting_structure": "a calculated one from the Materials Project"}, "values": {"band_gap_eV": 2.53, "gap_type": "indirect, but nearly direct", "valence_top_at": "near k = (0.74, 0.46, −0.18)", "conduction_bottom_at": "Γ", "least_direct_gap_eV": 2.54, "least_direct_gap_at": "near k = (0.2, 0.51, 0.06)", "band_gap_with_spin_orbit_eV": 2.53}, "ground_state": {"method": "r²SCAN+rVV10", "program": "dft", "energy_above_hull_meV_per_atom": 0, "band_gap_eV": 1.83, "magnetic_order": "none"}, "notes_on_the_results": {"notes": ["Spin–orbit coupling doesn't change the gap in r²SCAN on this structure, and so is taken not to change HSE06's."]}, "run_times": {"this_property": ["HSE06 single point with band energies (56 atoms, 6 k-points, bands at 6 k-points): 2.4 min on 32 vCPUs (Intel Xeon).", "r²SCAN single point, 2 runs (56 atoms): 10 s (10 k-points) and 15 s (36 k-points) on 16 vCPUs (AMD EPYC).", "r²SCAN single point with band energies, 3 runs (56 atoms, 10 k-points): from 32 s (bands at 19 k-points) to 1.9 min (bands at 41 k-points) on 16 vCPUs (Intel Xeon), summing to 3.8 min.", "r²SCAN+SOC single point with band energies (56 atoms, 10 k-points, with a search for the band edges over many further k-points): 4.0 min on 16 vCPUs (Intel Xeon).", "Together these used 3.5 vCPU-hours.", "Of these, the runs added for a study of the band edges with spin–orbit coupling (methods run: r²SCAN, r²SCAN+SOC) used 2.2 vCPU-hours.", "A calculation may also rest on runs that weren't added for it."]}}